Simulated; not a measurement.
{"formula": "ErSi2", "space_group": "P6/mmm", "property": "relaxed structure and ground state", "method": {"name": "PBE0", "program": "our DFT code", "in_general": "The crystal is relaxed with density functional theory in our DFT code, a plane-wave PAW code, using PBE0, a hybrid functional with a quarter of exact exchange, with spin. DFT starts from a learned potential's guess (PET-MAD or PET-OMat) where that lies near the starting structure, and from the starting structure too where the guess goes far. A few collinear magnetic orders are tried wherever a moment survives, and the relaxation keeps the starting symmetry unless such an order lowers it. All this is at 0 K, for perfectly ordered crystals, without zero-point energy, spin–orbit coupling, a Hubbard U or long-range dispersion forces. Here r²SCAN relaxes each crystal first and searches its magnetic orders. PBE0 then relaxes it again on a coarser k-mesh, and its energy is corrected to the usual mesh by the change that r²SCAN shows between the two. In HSE06, where we tested it, that leaves an error of about 2 meV per atom in an insulator, and up to 20 in a metal. Where both functionals give a crystal no moments and a gap of over 0.15 eV, and r²SCAN shows that the coarser mesh displaces its structure, that is corrected in the same way.", "caveats": ["Holding 4f in the core can leave false steps in formation energy against La and Lu, which keep it in the valence. We haven't measured them in PBE0. A frozen 4f shell overstates the lanthanides' contraction. In our r²SCAN tests against measured cells, insulators' volumes were typically 2% too large with Pr or Nd and 1 to 2% too small with Dy to Tm, against 0.5% too large with Y, La or Lu.", "The real crystal lacks some of its Si. This is the ideal structure, with none missing.", "Our PAW files hold the 4f electrons of Er in the core, as those of a trivalent ion, so its 4f moments and levels are left out unless a method treats that shell by name."]}, "notes": ["Er is calculated as trivalent, with its 4f electrons held in the core, so their moment and levels are left out. Its PAW file is pslibrary's, regenerated by Quantum ESPRESSO 7.5's atomic code with an added f projector that was set by agreement with VASP.", "Holding 4f in the core can leave false steps in formation energy against La and Lu, which keep it in the valence. We haven't measured them in PBE0. A frozen 4f shell overstates the lanthanides' contraction. In our r²SCAN tests against measured cells, insulators' volumes were typically 2% too large with Pr or Nd and 1 to 2% too small with Dy to Tm, against 0.5% too large with Y, La or Lu.", "PBE0 began from r²SCAN's result, and ran on a coarser k-mesh. Its energy is corrected to the usual mesh by the change that r²SCAN shows between the two, which in a metal leaves it uncertain by 5 to 20 meV per atom."], "structure": {"cell": {"a": 4.049, "c": 3.888}, "sites": [["Er", "1a", 0, 0, 0], ["Si", "2d", "1/3", "2/3", 0.5]], "relaxed_in": "PBE0", "starting_structure": "a calculated one from the Materials Project", "before_relaxation": {"space_group": "P6/mmm", "cell": {"a": 4.07, "c": 3.862}, "sites": [["Er", "1a", 0, 0, 0], ["Si", "2d", "1/3", "2/3", 0.5]]}}, "values": {"volume_Å3_per_atom": 18.41, "density_g_per_cm3": 6.72, "band_gap_eV": 0.0, "magnetic_order_without_4f_moments": "none"}, "notes_on_the_results": {"notes": ["Relaxed ErSi₂: space group P6/mmm, 3 atoms in the primitive cell, 18.41 Å³ per atom, 6.72 g/cm³", "Neighbours: Er has 12 Si at 3.04 Å. Si has 3 Si at 2.34 Å and 6 Er at 3.04 Å. The shortest Er–Er distance is 3.89 Å.", "Formation energy: −0.479 eV per atom, from hcp Er (space group P6_3/mmc) and Si (space group Fd-3m).", "Magnetism: no moments. Er's 4f moment is left out, since its 4f electrons are held in the core. No lower state with moments came from a search in r²SCAN.", "r²SCAN had relaxed the crystal to 18.49 Å³ per atom.", "Band gap (PBE0): none, so it is a metal."]}, "run_times": {"this_calculation": ["The learned potential PET-OMat, first guess at the structure, which DFT may not use (3 atoms): 8 s on 4 vCPUs (AMD EPYC).", "Our DFT code, r²SCAN single point, 13 runs: from 4 s (3 atoms, 6×6×6 k-mesh, spin-polarised) to 20 s (3 atoms, 17×17×17 k-mesh) on 4 vCPUs, summing to 1.9 min.", "Our DFT code, r²SCAN relaxation, 2 runs (3 atoms, 6 steps): 7 s (810 k-points) and 18 s (4,352 k-points) on 4 vCPUs (Intel Xeon).", "Our DFT code, PBE0 relaxation (3 atoms, 8×8×8 k-mesh, 5 steps): 87 s on 16 vCPUs (Intel Xeon).", "Together these used 33 vCPU-minutes."]}}